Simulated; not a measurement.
{"formula": "Co2NiInN", "space_group": "P4/mmm", "property": "orbital make-up of the electronic states", "method": {"name": "r²SCAN, with Löwdin's projections of the states", "program": "our DFT code", "known_error": "In our tests on 61 crystals, our DFT code and VASP agreed within 0.05 eV on a centre and 1 point on a share nine times in ten, but another choice of orbitals often changes a share by 10 to 60% of itself, and typically moves a centre by 0.1 eV, or by 0.3 for an early metal's d and 0.7 for a metal's p."}, "notes": ["Our DFT code projects the states on free atoms' orbitals, made orthogonal by Löwdin's method, and our own script averages over energy, so counts and shares are approximate.", "A shell's centre is the mean energy of the middle 80% of its filled states, over all its element's atoms, and its marks are the means around their 10% and 90% points. Its count includes its share of the bonds, so a formally empty shell has one too.", "What a shell has below the lowest energy that is counted, as in the 2s bands of N, O and F, is left out, so its count can be short.", "Energies are from the Fermi level, and states are counted down to −12 eV, or −17 for In 5s. A shell may have gaps between its marks, so its centre is a mean and needn't be a level. Weight in a distant band can pull a mark far out, and the centre too.", "Densities of states are of both spins, and are converged to about 5%, except beside narrow peaks and in dips. Those at the Fermi level are averaged over about 0.1 eV, so beside a steep edge they take in its tail.", "The rest of the states lies in shells that aren't named, such as most elements' outer s, or in no orbital, as between the atoms. Most metals' empty p shells aren't projected on, so their neighbours' counts and shares take in part of that weight.", "These states are calculated without spin–orbit coupling, which would split In 5p.", "The remaining notes are on the crystal's structure and ground state.", "r²SCAN can give a metal moments that are too large, or that the real one lacks, and can choose the wrong order.", "r²SCAN puts the magnetic metals Cr, Fe and Co too low in energy beside many of their compounds, so this crystal's energy above the hull may be too high."], "structure": {"cell": {"a": 3.795, "c": 3.9}, "sites": [["Co", "2e", 0, 0.5, 0.5], ["Ni", "1a", 0, 0, 0], ["In", "1c", 0.5, 0.5, 0], ["N", "1b", 0, 0, 0.5]], "relaxed_in": "r²SCAN", "starting_structure": "a calculated one from the Alexandria database"}, "values": {"filled_shells": {"Co 3d": {"electrons_per_atom": 7.8, "centre_eV": -2.13, "lower_mark_eV": -4.9, "upper_mark_eV": -0.6}, "Ni 3d": {"electrons_per_atom": 8.8, "centre_eV": -2.22, "lower_mark_eV": -4.5, "upper_mark_eV": -0.9}, "In 5s": {"electrons_per_atom": 1.2, "centre_eV": -7.33, "lower_mark_eV": -9.2, "upper_mark_eV": -4.5}, "In 5p": {"electrons_per_atom": 2.4, "centre_eV": -4.06, "lower_mark_eV": -7.7, "upper_mark_eV": -1.9}, "N 2p": {"electrons_per_atom": 4.3, "centre_eV": -6.78, "lower_mark_eV": -8.6, "upper_mark_eV": -3.4}}, "states_at_the_fermi_level_per_eV_per_atom": 0.44, "mean_states_per_eV_per_atom_in_ranges_from_the_fermi_level": {"−1.5 to 0 eV": 1.17, "−0.3 to 0 eV": 0.63, "0 to 0.3 eV": 0.47, "0 to 1.5 eV": 0.5}, "shares_at_the_fermi_level_percent": {"Co 3d": 68, "Ni 3d": 20, "N 2p": 4, "In 5p": 3, "In 5s": 1, "the rest": 3}, "states_at_the_fermi_level_per_eV_per_atom_of_its_element": {"Co 3d": 0.76, "Ni 3d": 0.45, "In 5s": 0.032, "In 5p": 0.061, "N 2p": 0.091}}, "ground_state": {"method": "r²SCAN", "program": "our DFT code", "energy_above_hull_meV_per_atom": 71, "magnetic_order": "ferromagnetic"}, "notes_on_the_results": {"notes": ["Within 1.5 eV of the Fermi level the density of states, per eV and atom and averaged over about 0.1 eV, is highest (2.14) at −1.45 eV. It stays above half of that from −2.58 to −0.83 eV, which reaches beyond those 1.5 eV. Within 1.5 eV of the Fermi level it is lowest (0.32) at +0.60 eV."]}, "run_times": {"this_property": ["Our DFT code, r²SCAN single point with density of states (5 atoms, 9×9×9 k-mesh, 17×17×17 k-mesh for the density of states, spin-polarised): 19 s on 16 vCPUs (AMD EPYC)."]}}